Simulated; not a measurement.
{"formula": "FeCo2NiN", "space_group": "P4/mmm", "property": "magnetic ground state among collinear orders", "method": {"name": "r²SCAN", "program": "dft", "known_error": "On metals of V to Ni other than oxides and halides in our tests, it told rightly whether a magnet has a net moment or is an antiferromagnet in 82 of 96, made strong magnets' net moments 14% too large on average, and gave moments to 13 of 22 that have no magnetic order. Its competing phases and elements may have used any of our builds. Put on one zero, their energies agreed within 0.13 meV per atom in nine of ten, but about one magnetic run in fifty ended in another state."}, "notes": ["The moments are spins alone, and a site's is that within a sphere whose radius is about 0.4 of its atom's shortest bond.", "Moments that are too large can reverse the polarisation's sign, as they do in iron.", "In our tests r²SCAN made most magnetic metals' net moments too large, a few by over half. A weak moment can be several times too large, and even a large one may not be real."], "caution": "Some of these results are doubtful; see the notes after them.", "values": {"magnetic_order": "ferromagnetic", "kind_of_order_is_decided_in_this_method": true, "net_moment_μB_per_formula_unit": 6.69, "magnetisation_T": 1.51, "site_moments_μB": {"Fe": 2.66, "Co": 1.53, "Ni": 0.83, "N": 0.09}, "spin_polarisation_at_fermi_level_percent": -67, "list_of_orders": [{"order": "parallel spins", "energy_meV_per_magnetic_atom": 0}, {"order": "spins opposed in 1/4 of the Co–Co pairs at 2.61 Å, 1/4 of the Co–Fe pairs at 2.65 Å, half of the bridged Co–Co pairs at 3.69 Å and half of the Fe–Fe pairs at 3.80 Å", "energy_meV_per_magnetic_atom": 96}, {"order": "spins opposed in none of the Co–Co pairs at 2.61 Å, half of the Co–Fe pairs at 2.65 Å, none of the bridged Co–Co pairs at 3.69 Å and all of the Fe–Fe pairs at 3.80 Å", "energy_meV_per_magnetic_atom": 106}, {"order": "Co opposed to Fe (spins opposed in none of the Co–Co pairs at 2.61 Å, all of the Co–Fe pairs at 2.65 Å, none of the bridged Co–Co pairs at 3.69 Å and none of the Fe–Fe pairs at 3.80 Å)", "energy_meV_per_magnetic_atom": 171}, {"order": "spins opposed in half of the Co–Co pairs at 2.61 Å, half of the Co–Fe pairs at 2.65 Å, all of the bridged Co–Co pairs at 3.69 Å and all of the Fe–Fe pairs at 3.80 Å (1.2 μB on Co)", "energy_meV_per_magnetic_atom": 178}]}, "structure": {"cell": {"a": 3.687, "c": 3.796}, "sites": [["Fe", "1a", 0, 0, 0], ["Co", "2e", 0, 0.5, 0.5], ["Ni", "1c", 0.5, 0.5, 0], ["N", "1b", 0, 0, 0.5]], "relaxed_in": "r²SCAN", "starting_structure": "a calculated one from the Alexandria database"}, "ground_state": {"method": "r²SCAN", "program": "dft", "energy_above_hull_meV_per_atom": 93}, "notes_on_the_results": {"notes": ["By their coarse meshes of k-points, the list's energies can be several meV off.", "The polarisation is averaged over about 0.1 eV, and is negative since it favours the minority spin.", "The pairs that N bridges at over 140° are Co–N–Co at 3.69 Å (180°); and Fe–N–Fe at 3.80 Å (180°).", "This is the lowest state found from 12 collinear starts. The list's distances and energies, per Fe or Co or Ni atom, are from rougher runs with fewer k-points, on the structure relaxed from parallel spins. With the two compared states relaxed and with the full k-points, the best other state (spins opposed in none of the Co–Co pairs at 2.61 Å, half of Co–Fe at 2.65 Å, none of bridged Co–Co at 3.69 Å and all of Fe–Fe at 3.80 Å) lies 85 meV per Fe or Co or Ni atom higher. The list leaves out further states, from +129 up."]}}